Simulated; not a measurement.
{"formula": "SrCeF6", "space_group": "Fm-3m", "property": "Bader charges", "method": {"name": "r²SCAN, with Bader's analysis of the density", "program": "our DFT code", "known_error": "In our tests on over 100 crystals, our DFT code's and VASP's mean charges of an element differed by 0.01 e in the median, and by about 0.3 e at most, in perchlorates, where our DFT code's match a calculation with all the electrons."}, "notes": ["A Bader charge is not an oxidation state: in a salt it's usually smaller, and in an alloy it also counts how the atoms share the space.", "Our own script averages the atoms' charges, and gives any maximum of the density on a bond between two like atoms of a non-metal or metalloid to those atoms.", "The remaining notes are on the crystal's structure and ground state.", "The gap of a halide in r²SCAN is typically 25 to 35% too narrow, by our tests."], "caution": "The crystal's structure or ground state is in some doubt; see the notes after the results.", "structure": {"cell": {"a": 9.167}, "sites": [["Sr", "4a", 0, 0, 0], ["Ce", "4b", 0.5, 0.5, 0.5], ["F", "24e", 0.2636, 0, 0]], "relaxed_in": "r²SCAN", "starting_structure": "a calculated one from the Alexandria database"}, "values": {"mean_charges_e": {"Sr": 1.76, "Ce": 2.67, "F": -0.74}, "mean_basin_volumes_Å3": {"Sr": 17.9, "Ce": 15.9, "F": 18.7}}, "ground_state": {"method": "r²SCAN", "program": "our DFT code", "energy_above_hull_meV_per_atom": 97, "magnetic_order": "none"}, "notes_on_the_results": {"notes": ["The basins leave out 24% of the cell, where the density is under 0.001 electrons per bohr³.", "The remaining notes are on the crystal's structure and ground state.", "The crystal lies 97 meV per atom above another structure of this formula, one from our own calculations in space group P2_1/m."]}, "run_times": {"this_property": ["Our DFT code, r²SCAN single point with Bader charges (8 atoms, 6×6×6 k-mesh): 16 s on 4 vCPUs (Intel Xeon)."]}}